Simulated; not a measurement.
{"material": "amorphous Co₈₀B₁₀Si₁₀", "nominal_atomic_percent": {"B": 10.0, "Co": 80.0, "Si": 10.0}, "how_its_cells_were_made": "The learned potential PET-OMat-S 1.0 cooled 4 melts of about 100 atoms (starting temperature 2400 to 2900 K) at 66 to 79 K/ps, with its pressure corrected to DFT's, to 45% of their starting temperature, and then to 300 K in a few ps. VASP, in r²SCAN at one k-point, with collinear spin from a ferromagnetic start, then relaxed each glass's atoms and volume at 0 K. So fast a quench leaves more disorder than a real glass has, and the composition may really crystallise or unmix.", "cell": "Number 4 of 4. One cell's values scatter about the glass's.", "atoms_in_the_cell": {"B": 10, "Co": 80, "Si": 10}, "structure": {"method": "A learned potential's quench, relaxed in r²SCAN by VASP.", "cubic_cell_side_angstrom": 10.124, "positions_angstrom": {"B": [[4.39, 0.53, 3.99], [0.91, 1.7, 6.04], [7.26, 3.7, 9.85], [3.41, 8.91, 6.64], [9.46, 5.02, 6.63], [2.04, 8.0, 5.95], [5.84, 7.87, 3.19], [9.39, 7.5, 3.67], [1.04, 9.98, 8.49], [7.91, 6.21, 1.4]], "Co": [[7.81, 7.93, 2.57], [6.72, 1.75, 9.97], [5.85, 1.88, 4.85], [3.69, 7.02, 3.84], [8.79, 2.49, 8.81], [9.02, 4.89, 0.03], [0.12, 4.06, 2.26], [6.57, 5.73, 9.96], [8.5, 7.79, 0.26], [6.52, 9.87, 3.58], [5.43, 3.55, 8.69], [4.41, 7.32, 9.2], [4.17, 6.89, 1.58], [2.31, 7.11, 0.35], [0.92, 8.94, 0.34], [9.51, 8.74, 8.51], [2.43, 5.78, 8.49], [5.11, 5.64, 5.11], [2.15, 3.46, 3.53], [1.71, 3.61, 6.33], [0.28, 2.35, 4.22], [3.34, 10.1, 8.43], [4.19, 1.71, 10.11], [3.35, 2.13, 7.23], [1.03, 1.88, 8.1], [6.84, 1.94, 2.63], [6.14, 4.0, 3.75], [2.59, 1.54, 4.78], [7.72, 8.27, 6.74], [0.21, 4.76, 4.69], [1.14, 7.34, 4.21], [0.09, 8.45, 6.36], [6.09, 6.25, 7.21], [8.62, 6.44, 7.96], [7.67, 10.01, 1.04], [4.0, 5.08, 0.06], [7.24, 2.09, 7.09], [5.54, 9.7, 9.62], [1.92, 8.14, 8.12], [4.42, 2.36, 2.89], [10.09, 6.68, 1.73], [3.69, 6.92, 6.7], [2.63, 5.39, 5.05], [2.67, 3.15, 1.29], [7.75, 4.72, 5.48], [5.31, 8.76, 7.45], [7.0, 6.96, 4.68], [3.89, 4.63, 7.18], [2.67, 3.45, 9.01], [5.18, 8.32, 5.15], [6.08, 8.04, 1.01], [1.8, 0.03, 6.6], [0.72, 1.49, 2.0], [0.34, 6.72, 9.32], [1.45, 5.0, 0.42], [7.48, 4.23, 1.71], [9.98, 9.01, 2.43], [4.03, 4.75, 2.82], [8.51, 5.67, 3.31], [3.98, 3.43, 5.06], [3.51, 9.2, 0.58], [9.39, 0.55, 6.93], [9.45, 2.99, 6.43], [9.12, 6.69, 5.5], [8.43, 3.34, 3.69], [9.7, 0.6, 9.85], [8.56, 9.09, 4.66], [4.38, 0.41, 6.01], [0.34, 4.39, 8.28], [8.17, 1.43, 4.98], [0.55, 0.05, 4.51], [4.38, 9.05, 2.76], [2.81, 0.75, 2.4], [2.83, 9.24, 4.55], [6.11, 6.0, 2.54], [5.38, 3.55, 1.08], [1.08, 6.24, 6.65], [7.74, 4.36, 7.93], [7.54, 0.01, 8.45], [8.67, 2.35, 1.14]], "Si": [[1.89, 5.7, 2.68], [2.12, 8.42, 2.42], [6.71, 0.02, 6.05], [6.83, 7.82, 8.86], [5.35, 1.21, 8.02], [8.82, 0.74, 2.91], [5.88, 3.76, 6.39], [5.39, 0.53, 1.58], [2.03, 0.97, 0.06], [0.5, 2.94, 0.09]]}}, "density": {"method": "The volume that VASP's r²SCAN gave after the learned potential's quench.", "known_error": "Against 31 measured amorphous metals it was 3% high on average, and its root-mean-square error in a change was 9%.", "g_per_cm3": 8.17}}